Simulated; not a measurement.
{"material": "amorphous SiO₂/largely crystalline HfO₂ with an oxide layer of 75% Sn and 25% Ga", "family": "dipole layers between amorphous silica and largely crystalline hafnia", "design": {"dopant": "Sn", "codopant": "Ga", "share": 25}, "added_cations_1e14_per_cm2": {"Ga": 1.81, "Sn": 5.44}, "method": "Learned potentials made this structure. NEP89 quenched the two films, and PET-MAD relaxed them, and then, with every mass set to 25 u, melted the middle of the stack at 5000 K, held it at 3200 K for 4.5 ps, cooled it to 1400 K in 9 ps and then to 100 K, and relaxed it. r²SCAN at 500 eV (PAW, Γ point, dipole correction) then relaxed it for up to 12 steps, towards 0.12 eV/Å. Atoms tagged 0 stayed where the potentials put them, and those tagged 2 moved as one body. The undoped stacks' and crystalline oxides' values were calculated beforehand in the DFT code, with the same PAW files. A threshold shift is the vacuum step of a blank, which is the same stack with a layer of HfO₂, less this stack's.", "check_against_measurements": "This method missed its check: for six elements, differences between mean shifts were 0.32 V off, where 0.25 was allowed and predicting no change gives 0.44. That supports a large change's direction, and not its size. The other quantities are unchecked. No measured shift was compared for Ga. No measured shift was compared for Sn.", "limits": "There is no silicon channel, gate metal or fixed charge, and the layer was put at the interface by hand. The potentials have no explicit long-range electrostatics. PET-MAD's energies favour large dipoles more than r²SCAN's do, so it probably exaggerates differences between layers. The slab's free faces can set its gap. The melt's height is fixed by an assumed volume for each oxide, which the added thickness mostly repeats.", "note": "This is one small glass. Its step scatters from glass to glass by 0.6 to 1.2 V, depending on the layer, so only the mean of many is a prediction. A state's shares are as the DFT code divides it among the atoms, and another division would give other shares.", "zero_of_the_shifts": "The blank only adds HfO₂ to HfO₂, which should shift nothing, yet its vacuum step lies 0.26 ± 0.05 V from that of the stack with no layer, for an unknown cause. So the zero of these shifts is unsure by about that much, and those from the blank were mostly more negative than the measured ones.", "threshold_shift_of_all_cells_V": {"mean": 0.114, "standard_error": 0.069, "cells": 120, "mean_from_the_stack_with_no_layer": 0.375}, "r2SCAN": {"vacuum_step_hafnia_less_silica_eV": -2.087, "slab_gap_eV": 2.422, "highest_filled_state_shares": {"O": 0.94, "Si": 0.0, "Hf": 0.04, "Ga": 0.0, "Sn": 0.01}, "lowest_empty_state_shares": {"O": 0.55, "Si": 0.0, "Hf": 0.06, "Ga": 0.02, "Sn": 0.37}, "threshold_shift_V": 0.229, "largest_force_left_eV_per_angstrom": 0.112, "dopants": {"Ga": {"effective_coordination_number": 3.37, "oxygen_bond_angstrom": 1.806, "share_of_its_oxygens_on_Si": 0.33, "share_of_its_oxygens_on_Hf": 0.5}, "Sn": {"effective_coordination_number": 5.11, "oxygen_bond_angstrom": 2.036, "share_of_its_oxygens_on_Si": 0.28, "share_of_its_oxygens_on_Hf": 0.69}}, "Si_O_Si_bridges": 42, "oxygens_on_one_Si": 12, "O_O_bonds": 0}, "structure_from_the_learned_potentials": {"cell_angstrom": [10.5, 10.5, 29.0], "elements": "O O Si O Si O O O O O Si Si O O O O O O O Si O O Si O O O O O Si O O O O Si O Si O Si O O Si O O O Si O O O Si O Si Si Si Si Si O O O O O O O O O Si Si Si Si O Si O Si Hf O O O Hf Hf O O O O O O Hf Hf O O O O O O O O O O O O O O O Hf Hf O O Hf Hf O O Hf Hf O O O Hf O O Hf Hf Hf O Hf O O O O O Hf O O Hf Hf O Hf O O O O Hf Hf O O Hf Hf O O O O O Ga Ga O Sn O O O Sn O O O O O Sn Sn O Sn Sn", "tags": "00010011011110000011101100110101000001010110010010111111110011111000000011221221212122212111122122222211211112222122112211212112221121111212111211111111111111111111111", "positions_angstrom": [[3.497, 2.172, 6.195], [4.709, 10.22, 8.522], [0.591, 2.062, 8.557], [7.496, 2.584, 9.338], [2.102, 1.363, 6.205], [1.678, 7.81, 5.097], [0.738, 2.108, 10.143], [0.311, 9.861, 17.75], [9.574, 1.588, 8.213], [8.508, 0.319, 10.378], [6.852, 4.019, 9.708], [9.038, 5.508, 11.567], [5.463, 3.841, 10.507], [1.025, 2.388, 5.54], [9.637, 4.157, 6.288], [4.038, 8.484, 5.749], [7.383, 0.137, 8.164], [5.687, 0.768, 6.355], [4.323, 4.852, 12.641], [4.096, 4.44, 11.11], [9.812, 6.317, 10.392], [10.448, 8.305, 8.83], [4.537, 1.024, 9.507], [7.843, 4.756, 10.752], [1.365, 6.654, 7.478], [8.922, 6.267, 7.908], [8.069, 8.194, 9.636], [2.348, 7.879, 9.747], [2.509, 8.99, 5.855], [4.811, 8.19, 10.694], [2.26, 10.498, 5.33], [3.037, 0.959, 10.053], [4.19, 7.248, 8.126], [8.236, 1.189, 9.032], [9.948, 6.637, 5.562], [6.011, 10.142, 7.496], [7.526, 5.428, 5.868], [3.853, 7.283, 9.726], [5.747, 3.474, 6.27], [2.986, 6.977, 14.17], [4.978, 2.168, 6.809], [5.406, 7.538, 13.21], [8.425, 6.435, 12.761], [4.911, 2.234, 8.452], [9.001, 5.64, 6.416], [5.125, 5.735, 15.161], [5.216, 6.1, 6.23], [1.629, 1.094, 7.753], [10.5, 3.933, 13.716], [0.963, 3.523, 7.917], [4.558, 7.137, 14.549], [9.292, 7.222, 9.161], [5.38, 1.094, 12.51], [2.118, 1.933, 10.96], [5.482, 8.68, 12.089], [3.773, 5.775, 10.268], [2.881, 3.369, 11.02], [1.722, 1.167, 12.321], [6.573, 4.87, 8.322], [2.074, 9.091, 7.408], [4.898, 10.041, 12.768], [5.453, 1.123, 10.853], [7.751, 2.89, 16.22], [9.592, 8.858, 11.762], [8.363, 9.276, 10.83], [6.244, 4.941, 6.716], [4.938, 7.596, 6.758], [1.471, 7.997, 8.403], [6.199, 8.6, 7.03], [1.042, 6.544, 5.878], [1.518, 5.007, 5.595], [0.704, 3.779, 6.314], [9.77, 9.198, 19.534], [6.777, 0.455, 15.82], [6.295, 6.54, 22.088], [9.795, 4.018, 21.898], [6.33, 3.656, 19.833], [8.045, 5.425, 22.38], [8.041, 9.304, 23.834], [5.712, 10.112, 18.143], [6.295, 4.016, 21.896], [6.378, 7.487, 18.097], [2.795, 6.54, 22.089], [10.094, 2.069, 18.26], [4.544, 5.426, 22.38], [1.043, 0.178, 22.366], [8.048, 6.865, 23.9], [1.185, 2.65, 20.134], [9.794, 1.297, 22.08], [10.475, 8.174, 14.684], [1.113, 7.886, 19.699], [8.231, 9.749, 17.777], [4.748, 5.163, 20.231], [4.542, 9.305, 23.838], [4.545, 6.865, 23.903], [4.296, 7.962, 19.569], [6.292, 9.268, 21.884], [4.543, 4.051, 23.849], [9.795, 6.543, 22.078], [4.543, 1.61, 23.894], [9.795, 9.271, 21.882], [6.296, 8.015, 23.47], [6.396, 9.144, 16.452], [4.543, 10.415, 20.304], [2.795, 9.266, 21.884], [8.114, 6.382, 18.637], [9.965, 3.537, 19.79], [1.582, 6.971, 16.788], [9.401, 0.938, 16.187], [1.044, 5.426, 22.379], [9.795, 8.013, 23.465], [1.045, 4.052, 23.851], [1.044, 1.609, 23.897], [8.088, 7.857, 19.996], [2.795, 8.014, 23.471], [2.794, 1.292, 22.078], [9.659, 7.559, 18.047], [4.424, 1.15, 18.689], [9.795, 2.759, 23.478], [6.294, 2.758, 23.476], [4.526, 2.633, 20.1], [9.566, 9.43, 16.158], [8.043, 4.051, 23.852], [7.87, 5.162, 20.217], [2.793, 4.016, 21.895], [4.805, 8.289, 15.672], [1.842, 0.914, 15.683], [4.543, 0.176, 22.364], [1.04, 6.864, 23.9], [6.294, 1.293, 22.082], [8.136, 1.43, 17.739], [2.769, 3.757, 19.795], [8.044, 1.609, 23.898], [2.629, 9.193, 19.831], [0.939, 10.344, 20.262], [2.901, 5.37, 18.384], [1.053, 5.145, 20.199], [1.043, 9.304, 23.836], [1.21, 6.68, 14.958], [8.044, 0.179, 22.365], [4.218, 2.021, 13.247], [2.836, 2.433, 18.122], [6.416, 9.103, 19.762], [2.794, 2.758, 23.474], [8.006, 10.407, 20.186], [10.437, 5.206, 14.735], [6.222, 4.885, 18.022], [6.079, 2.256, 18.118], [9.565, 2.668, 13.962], [6.093, 3.502, 16.662], [4.638, 4.209, 14.228], [7.077, 9.03, 11.884], [1.297, 1.135, 17.62], [6.788, 1.611, 13.089], [9.78, 5.015, 18.335], [4.676, 3.122, 15.636], [8.13, 1.458, 14.578], [2.866, 10.388, 18.233], [1.616, 3.572, 13.9], [7.928, 8.187, 15.492], [10.141, 4.509, 12.224], [8.088, 2.652, 19.558], [8.767, 8.253, 13.474], [0.894, 6.31, 18.492], [8.954, 10.14, 14.178], [4.684, 6.302, 18.572], [2.377, 1.767, 14.044]]}, "structure_after_r2SCAN": {"cell_angstrom": [10.5, 10.5, 29.0], "elements": "O O Si O Si O O O O O Si Si O O O O O O O Si O O Si O O O O O Si O O O O Si O Si O Si O O Si O O O Si O O O Si O Si Si Si Si Si O O O O O O O O O Si Si Si Si O Si O Si Hf O O O Hf Hf O O O O O O Hf Hf O O O O O O O O O O O O O O O Hf Hf O O Hf Hf O O Hf Hf O O O Hf O O Hf Hf Hf O Hf O O O O O Hf O O Hf Hf O Hf O O O O Hf Hf O O Hf Hf O O O O O Ga Ga O Sn O O O Sn O O O O O Sn Sn O Sn Sn", "tags": "00010011011110000011101100110101000001010110010010111111110011111000000011221221212122212111122122222211211112222122112211212112221121111212111211111111111111111111111", "positions_angstrom": [[3.497, 2.172, 6.195], [4.709, 10.22, 8.522], [0.591, 2.062, 8.557], [7.474, 2.566, 9.327], [2.102, 1.363, 6.205], [1.678, 7.81, 5.097], [0.744, 2.12, 10.138], [0.278, 9.65, 17.563], [9.574, 1.588, 8.213], [8.494, 0.306, 10.378], [6.848, 4.005, 9.699], [9.095, 5.433, 11.516], [5.478, 3.853, 10.54], [1.025, 2.388, 5.54], [9.637, 4.157, 6.288], [4.038, 8.484, 5.749], [7.383, 0.137, 8.164], [5.687, 0.768, 6.355], [4.309, 4.894, 12.647], [4.094, 4.439, 11.118], [9.842, 6.284, 10.36], [10.448, 8.305, 8.83], [4.543, 1.02, 9.496], [7.888, 4.695, 10.724], [1.365, 6.654, 7.478], [8.922, 6.267, 7.908], [8.061, 8.169, 9.594], [2.345, 7.87, 9.75], [2.509, 8.99, 5.855], [4.838, 8.131, 10.664], [2.26, 10.498, 5.33], [3.054, 0.956, 10.069], [4.19, 7.248, 8.126], [8.236, 1.189, 9.032], [9.948, 6.637, 5.562], [6.011, 10.142, 7.496], [7.526, 5.428, 5.868], [3.839, 7.255, 9.711], [5.747, 3.474, 6.27], [2.838, 7.205, 13.903], [4.978, 2.168, 6.809], [5.39, 7.485, 13.205], [8.462, 6.334, 12.716], [4.911, 2.234, 8.452], [9.001, 5.64, 6.416], [4.641, 5.942, 15.313], [5.216, 6.1, 6.23], [1.629, 1.094, 7.753], [10.584, 3.868, 13.663], [0.963, 3.523, 7.917], [4.347, 7.325, 14.455], [9.306, 7.209, 9.148], [5.41, 1.037, 12.46], [2.119, 1.93, 10.95], [5.5, 8.609, 12.052], [3.749, 5.748, 10.248], [2.892, 3.358, 11.045], [1.677, 1.176, 12.301], [6.573, 4.87, 8.322], [2.074, 9.091, 7.408], [4.938, 9.978, 12.707], [5.495, 1.092, 10.814], [7.741, 2.78, 16.052], [9.608, 8.8, 11.684], [8.377, 9.25, 10.773], [6.244, 4.941, 6.716], [4.938, 7.596, 6.758], [1.471, 7.997, 8.403], [6.199, 8.6, 7.03], [1.042, 6.544, 5.878], [1.518, 5.007, 5.595], [0.704, 3.779, 6.314], [9.679, 9.007, 19.332], [6.848, 0.374, 15.77], [6.177, 6.347, 21.874], [9.677, 3.824, 21.685], [6.211, 3.509, 19.618], [7.927, 5.232, 22.167], [7.923, 9.111, 23.62], [5.692, 10.017, 17.992], [6.177, 3.823, 21.683], [6.285, 7.358, 17.859], [2.677, 6.346, 21.876], [9.98, 1.817, 18.183], [4.426, 5.233, 22.166], [0.925, -0.016, 22.152], [7.93, 6.672, 23.687], [1.078, 2.496, 19.97], [9.676, 1.104, 21.866], [10.399, 8.065, 14.562], [0.988, 7.692, 19.507], [8.197, 9.572, 17.628], [4.64, 5.017, 19.973], [4.424, 9.112, 23.624], [4.427, 6.671, 23.69], [4.144, 7.763, 19.247], [6.174, 9.075, 21.671], [4.425, 3.858, 23.636], [9.677, 6.35, 21.865], [4.424, 1.416, 23.681], [9.677, 9.078, 21.669], [6.177, 7.822, 23.257], [6.342, 9.049, 16.296], [4.419, 10.211, 20.094], [2.677, 9.073, 21.67], [8.003, 6.2, 18.418], [9.848, 3.357, 19.596], [1.575, 6.894, 16.632], [9.409, 0.815, 16.088], [0.925, 5.232, 22.165], [9.677, 7.82, 23.252], [0.927, 3.858, 23.637], [0.926, 1.416, 23.683], [7.983, 7.665, 19.778], [2.677, 7.821, 23.257], [2.676, 1.099, 21.865], [9.567, 7.367, 17.822], [4.319, 0.985, 18.51], [9.676, 2.566, 23.264], [6.176, 2.565, 23.263], [4.416, 2.463, 19.897], [9.512, 9.296, 16.006], [7.925, 3.858, 23.639], [7.766, 4.988, 20.006], [2.675, 3.822, 21.681], [4.639, 8.537, 15.482], [1.81, 0.763, 15.545], [4.425, -0.017, 22.151], [0.922, 6.671, 23.687], [6.176, 1.099, 21.868], [8.024, 1.226, 17.593], [2.652, 3.586, 19.582], [7.926, 1.416, 23.685], [2.52, 8.994, 19.611], [0.831, 10.158, 20.054], [2.777, 5.163, 18.144], [0.945, 4.973, 19.981], [0.925, 9.111, 23.623], [1.175, 6.64, 14.804], [7.926, -0.014, 22.151], [4.235, 1.917, 13.182], [2.71, 2.258, 17.937], [6.318, 8.917, 19.57], [2.676, 2.565, 23.261], [7.883, 10.221, 19.992], [10.449, 5.115, 14.694], [6.171, 4.754, 17.796], [5.964, 2.116, 17.903], [9.712, 2.556, 13.898], [6.07, 3.326, 16.464], [4.325, 4.419, 14.309], [7.111, 8.923, 11.865], [1.186, 0.954, 17.45], [6.825, 1.527, 13.044], [9.68, 4.828, 18.129], [4.551, 3.183, 15.542], [8.208, 1.396, 14.462], [2.781, 10.224, 18.043], [1.73, 3.566, 13.905], [7.822, 8.09, 15.293], [10.221, 4.451, 12.174], [7.954, 2.485, 19.372], [8.699, 8.184, 13.343], [0.792, 6.132, 18.27], [8.93, 10.057, 14.058], [4.56, 6.112, 18.242], [2.429, 1.707, 13.995]]}, "run_times": ["melt and quench of 2 cells with the learned potential PET-MAD, 64 runs (167 atoms): 2,105 to 6,058 s each on 4 vCPUs (AMD EPYC, Intel Xeon).", "r²SCAN relaxation, 128 runs (167 atoms): 113 to 1,350 s each on 16 vCPUs (AMD EPYC, Intel Xeon).", "HSE06 single point, 4 runs (167 atoms): 551 to 1,048 s each on 16 vCPUs (Intel Xeon)."]}